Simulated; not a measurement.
{"formula": "Y6BiAs3S2", "space_group": "C2/m", "property": "plasma frequency and Fermi velocity", "method": {"name": "r²SCAN", "program": "The DFT code and BoltzTraP2 26.3.1", "known_error": "In our tests on 28 metals, its plasma frequencies missed the measured ones by 13% in the median and were mostly too high, most of all in the magnets Fe and FeSn, at 1.7 and 2.6 times the measured."}, "notes": ["BoltzTraP2 interpolated the bands from 1453 irreducible k-points. The sums over the Fermi surface are at 300 K, without spin–orbit coupling. The plasma frequency is Drude's, unscreened. All electrons are taken to have one mean free path λ, which isn't calculated. Correlations that make electrons heavier are left out."], "structure": {"cell": {"a": 17.929, "b": 4.115, "c": 8.257, "beta": 103.33}, "sites": [["Y", "4i", 0.1672, 0, 0.5847], ["Y", "4i", 0.1737, 0, 0.0852], ["Y", "4i", 0.4988, 0, 0.7325], ["Bi", "2a", 0, 0, 0], ["As", "2c", 0, 0, 0.5], ["As", "4i", 0.3347, 0, 0.1698], ["S", "4i", 0.3301, 0, 0.662]], "relaxed_in": "r²SCAN", "starting_structure": "a calculated one from the Alexandria database"}, "values": {"plasma_frequency_eV": 3.87, "rms_fermi_velocity_1e5_m_per_s": 7.24, "resistivity_times_mean_free_path_1e-16_ohm_m2": 24.5, "lowest_plasma_frequency_eV": 3.75, "highest_plasma_frequency_eV": 3.93, "resistivity_times_mean_free_path_along_best_axis_1e-16_ohm_m2": 23.1, "resistivity_times_mean_free_path_along_worst_axis_1e-16_ohm_m2": 26.2}, "ground_state": {"method": "r²SCAN", "program": "dft", "energy_above_hull_meV_per_atom": 50, "magnetic_order": "none"}, "notes_on_the_results": {"notes": ["The plasma frequency is 3.93 eV at 15° from [101], 3.92 along b and 3.75 at 26° from [10−1], with a root mean square of 3.87. On their own k-mesh, these sums have 0.27 states per eV and atom at the Fermi level.", "The resistivity times λ is 23.1 × 10⁻¹⁶ Ω m² along b, 24.4 at 30° from [101] and 26.2 at 11° from [10−1], with a harmonic mean of 24.5."]}, "run_times": {"this_property": ["r²SCAN single point with band energies, 7 runs (12 atoms, 160 k-points): from 15 s (bands at 85 k-points) to 53 s (bands at 1,453 k-points) on 16 vCPUs (AMD EPYC), summing to 3.2 min.", "BoltzTraP2, band interpolation and Boltzmann transport, 4 runs (12 atoms, 3 bands): from 3 s (205 irreducible k-points) to 11 s (1,453 irreducible k-points) on 4 vCPUs (AMD EPYC), summing to 22 s.", "Together these used 53 vCPU-minutes."]}}